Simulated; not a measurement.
{"formula": "Sr2PtAuAl4", "space_group": "Amm2", "property": "plasma frequency and Fermi velocity", "method": {"name": "r²SCAN", "program": "The DFT code and BoltzTraP2 26.3.1", "known_error": "In our tests on 28 metals, its plasma frequencies missed the measured ones by 13% in the median and were mostly too high, most of all in the magnets Fe and FeSn, at 1.7 and 2.6 times the measured."}, "notes": ["BoltzTraP2 interpolated the bands from 1367 irreducible k-points. The sums over the Fermi surface are at 300 K, without spin–orbit coupling. The plasma frequency is Drude's, unscreened. All electrons are taken to have one mean free path λ, which isn't calculated. Correlations that make electrons heavier are left out."], "values": {"plasma_frequency_eV": 4.39, "rms_fermi_velocity_1e5_m_per_s": 6.2, "resistivity_times_mean_free_path_1e-16_ohm_m2": 16.8, "lowest_plasma_frequency_eV": 3.61, "highest_plasma_frequency_eV": 4.99, "resistivity_times_mean_free_path_along_best_axis_1e-16_ohm_m2": 14.2, "resistivity_times_mean_free_path_along_worst_axis_1e-16_ohm_m2": 20.6}, "structure": {"cell": {"a": 7.359, "b": 4.255, "c": 11.594}, "sites": [["Sr", "2a", 0, 0, 0], ["Sr", "2b", 0.5, 0, 0.1], ["Pt", "2a", 0, 0, 0.2695], ["Au", "2b", 0.5, 0, 0.8268], ["Al", "4c", 0.1838, 0, 0.7259], ["Al", "4c", 0.3042, 0, 0.373]], "relaxed_in": "r²SCAN", "starting_structure": "a calculated one from the Open Quantum Materials Database"}, "ground_state": {"method": "r²SCAN", "program": "dft", "energy_above_hull_meV_per_atom": 19, "magnetic_order": "none"}, "notes_on_the_results": {"notes": ["The plasma frequency is 4.99 eV along b, 4.46 along a and 3.61 along c, with a root mean square of 4.39. On their own k-mesh, these sums have 0.44 states per eV and atom at the Fermi level.", "The resistivity times λ is 14.2 × 10⁻¹⁶ Ω m² along b, 16.9 along a and 20.6 along c, with a harmonic mean of 16.8."]}, "run_times": {"this_property": ["r²SCAN single point with band energies (8 atoms, 240 k-points, bands at 83 k-points): 34 s on 4 vCPUs (AMD EPYC).", "r²SCAN single point with band energies, 6 runs (8 atoms, 240 k-points): from 8 s (bands at 320 k-points) to 29 s (bands at 1,367 k-points) on 16 vCPUs (AMD EPYC), summing to 99 s.", "BoltzTraP2, band interpolation and Boltzmann transport, 4 runs (8 atoms): from 5 s (4 bands, 83 irreducible k-points) to 17 s (5 bands, 1,367 irreducible k-points) on 4 vCPUs (AMD EPYC), summing to 34 s.", "Together these used 31 vCPU-minutes."]}}